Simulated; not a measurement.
{"formula": "YZnIn", "space_group": "P-6m2", "property": "Bader charges", "method": {"name": "r²SCAN, with Bader's analysis of the density", "program": "our DFT code", "known_error": "In our tests on over 100 crystals, our DFT code's and VASP's mean charges of an element differed by 0.01 e in the median, and by about 0.3 e at most, in perchlorates, where our DFT code's match a calculation with all the electrons."}, "notes": ["A Bader charge is not an oxidation state: in a salt it's usually smaller, and in an alloy it also counts how the atoms share the space.", "Our own script averages the atoms' charges, and gives any maximum of the density on a bond between two like atoms of a non-metal or metalloid to those atoms.", "Electrons between the atoms, as in an electride, count as an atom's unless the density has a maximum there."], "caution": "The crystal's structure or ground state is in some doubt; see the notes after the results.", "structure": {"cell": {"a": 4.629, "c": 3.65}, "sites": [["Y", "1a", 0, 0, 0], ["Zn", "1d", "1/3", "2/3", 0.5], ["In", "1f", "2/3", "1/3", 0.5]], "relaxed_in": "r²SCAN", "starting_structure": "a calculated one from the Alexandria database"}, "values": {"mean_charges_e": {"Y": 1.55, "Zn": -0.65, "In": -0.9}, "mean_basin_volumes_Å3": {"Y": 17.4, "Zn": 21.9, "In": 28.3}}, "ground_state": {"method": "r²SCAN", "program": "our DFT code", "energy_above_hull_meV_per_atom": 56, "magnetic_order": "ferromagnetic", "kind_of_order_is_decided_in_this_method": false}, "notes_on_the_results": {"notes": ["The remaining notes are on the crystal's structure and ground state.", "The crystal lies 56 meV per atom above another structure of this formula, one built by analogy with a form of ErZnGa, in space group P6_3mc.", "The magnetic order is undecided, since the lowest states are too close to rank with confidence. DFT often gives a metal weak moments that the real one lacks, so this one's may not be real."]}, "run_times": {"this_property": ["Our DFT code, r²SCAN single point with Bader charges (3 atoms, 4,050 k-points, spin-polarised): 2.5 min on 4 vCPUs (Intel Xeon)."]}}